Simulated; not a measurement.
{"formula": "Sr3Ru4O12", "space_group": "I4/mmm", "property": "Mössbauer parameters", "of": {"nucleus": "99Ru"}, "method": {"name": "r²SCAN", "program": "dft", "known_error": "In our tests its isomer shifts missed 11 measured ones by 0.06 mm/s on average, of a range of 1.9."}, "notes": ["The parameters are for atoms at rest. Velocities are for the γ ray of 89.4 keV. The coupling is eQVzz, for the excited level's tabulated quadrupole moment Q of +231 mb (Stone, IAEA, INDC(NDS)-0833, 2021).", "The hyperfine field rests on the calculated magnetic order, leaves out its orbital and dipolar parts, which can be as large, and isn't given as a value. In our tests on two oxides, with parallel spins, it was 0.9 and 2.9 times the measured one.", "The isomer shift is against Ru metal, from the density at the nucleus by a straight line that is fitted to the measured shifts of 11 sites. Four of those are complex ions, which we calculated in salts of our own choice. We haven't compared this nucleus's calculated couplings with measured ones.", "The gradients are those of the magnetic state, whose order, uneven filling of the orbitals or slight distortion can give a site a gradient or an asymmetry that the structure's symmetry forbids.", "The gradient at Ru depends on how its open d shell is filled, which spin–orbit coupling, left out here, can change. In our tests on four salts of Fe with nearly degenerate d orbitals, the splittings were mostly 1.6 to 3 times too large.", "The remaining notes are on the crystal's structure and ground state.", "Without a U, r²SCAN can turn an insulating oxide or halide with moments into a metal.", "r²SCAN can give a metal moments that are too large, or that the real one lacks, and can choose the wrong order."], "caution": "Some of these results are doubtful; see the notes after them.", "values": {"sites": {"Ru": {"isomer_shift_mm_per_s": -0.19, "quadrupole_coupling_mm_per_s": 0.08, "contact_hyperfine_field_T": null}}}, "structure": {"cell": {"a": 7.796, "c": 7.73}, "sites": [["Sr", "2a", 0, 0, 0], ["Sr", "4c", 0, 0.5, 0], ["Ru", "8f", 0.25, 0.25, 0.25], ["O", "8h", 0.2788, 0.2788, 0], ["O", "16n", 0, 0.2568, 0.2126]], "relaxed_in": "r²SCAN", "starting_structure": "a calculated one from the Alexandria database"}, "ground_state": {"method": "r²SCAN", "program": "dft", "energy_above_hull_meV_per_atom": 57, "magnetic_order": "ferromagnetic", "kind_of_order_is_decided_in_this_method": false}, "notes_on_the_results": {"notes": ["At Ru, a coarser mesh of k-points changes the quadrupole coupling by 0.03 mm/s.", "So its gradient, in 10²¹ V/m², isn't given as a value: Vzz = +0.98 at 76° to its shortest bond (to O) and η = 0.82.", "At Ru the calculation gives a contact hyperfine field of −41.1 T, counted as positive along the crystal's net spin moment.", "By Löwdin's projections, Ru's d orbitals hold 6.11 electrons, and dxy + dx²−y² − (dxz + dyz)/2 − dz² is 0.00, with z along the axis of Vzz. These counts move charge from anions to cations, so they compare only between sites with like neighbours, and to about 0.03 electron. A positive imbalance makes Vzz more positive, but uneven p orbitals, which aren't counted, often outweigh it.", "The remaining notes are on the crystal's structure and ground state.", "The crystal's relaxation began in space group Im-3 with 19 atoms in the primitive cell, and didn't keep that symmetry.", "The ground state leaves out spin–orbit coupling, which is strong on Ru, and can change or remove the moments, and with them the order and any gap."]}, "run_times": {"this_property": ["r²SCAN single point with electric field gradients, 2 runs (76 atoms, spin-polarised): 4.5 min (64 k-points) and 8.6 min (144 k-points) on 16 vCPUs (AMD EPYC).", "r²SCAN single point (76 atoms, 128 k-points, spin-polarised): 16 min on 16 vCPUs (AMD EPYC).", "Together these used 7.7 vCPU-hours."]}}